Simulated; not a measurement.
{"formula": "Yb3Co", "space_group": "Pnma", "property": "Bader charges", "method": {"name": "r²SCAN, with Bader's analysis of the density", "program": "our DFT code", "known_error": "In our tests on over 100 crystals, our DFT code's and VASP's mean charges of an element differed by 0.01 e in the median, and by about 0.3 e at most, in perchlorates, where our DFT code's match a calculation with all the electrons."}, "notes": ["A Bader charge is not an oxidation state: in a salt it's usually smaller, and in an alloy it also counts how the atoms share the space.", "Our own script averages the atoms' charges, and gives any maximum of the density on a bond between two like atoms of a non-metal or metalloid to those atoms.", "Electrons between the atoms, as in an electride, count as an atom's unless the density has a maximum there.", "The values leave out spin–orbit coupling.", "The remaining notes are on the crystal's structure and ground state.", "r²SCAN binds trivalent Yb too weakly, by about 0.6 eV for each Yb atom beyond its usual error, and divalent YbCl₂ by 0.4, in our tests against measurement. It also puts Yb's filled 4f levels too high, which narrows the gap of a compound of divalent Yb or closes it. r²SCAN puts the magnetic metals Cr, Fe and Co too low in energy beside many of their compounds, so one that has been made can seem unstable, most of all where that element is among its competing phases.", "A non-collinear magnetic order, of which none was calculated, may be lower.", "r²SCAN can give a metal moments that are too large, or that the real one lacks, and can choose the wrong order."], "caution": "The crystal's structure or ground state is in some doubt; see the notes after the results.", "structure": {"cell": {"a": 7.344, "b": 9.135, "c": 6.188}, "sites": [["Yb", "4c", 0.0376, 0.25, 0.1353], ["Yb", "8d", 0.1737, 0.0638, 0.6575], ["Co", "4c", 0.3789, 0.25, 0.9475]], "relaxed_in": "r²SCAN", "starting_structure": "a calculated one from the Materials Project"}, "values": {"mean_charges_e": {"Yb": 0.72, "Co": -2.17}, "mean_basin_volumes_Å3": {"Yb": 23.9, "Co": 32.0}}, "ground_state": {"method": "r²SCAN", "program": "our DFT code", "energy_above_hull_meV_per_atom": 84, "magnetic_order": "antiferromagnetic"}, "notes_on_the_results": {"notes": ["The remaining notes are on the crystal's structure and ground state.", "In its magnetic order, a distortion strains the crystal by up to 0.3% and shifts atoms by up to 0.03 Å, which is averaged out in the structure that is given.", "Spin–orbit coupling takes the ground state's density of states at the Fermi level from 1.52 to 3.80 per eV per atom. So large a change may come from a sharp peak, and is then unreliable."]}, "run_times": {"this_property": ["Our DFT code, r²SCAN single point with Bader charges, with its SCF unconverged (32 atoms, 120 k-points, spin-polarised): 25 min on 16 vCPUs (AMD EPYC).", "Our DFT code, r²SCAN single point with Bader charges (32 atoms, 120 k-points, spin-polarised): 2.1 h on 32 vCPUs (Intel Xeon).", "Together these used 73 vCPU-hours."]}}